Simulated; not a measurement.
{"formula": "MgCu2Ga", "space_group": "P6_3/mmc", "property": "electric field gradients and quadrupole couplings", "method": {"name": "r²SCAN", "program": "dft", "known_error": "In our tests on 74 crystals, 83 quadrupole couplings of various elements lay typically 10% from the measured ones, and within 25% four times in five, though small ones can be far off."}, "notes": ["The gradients are for atoms at rest. Vzz is the tensor's principal value of largest size. A coupling is the size of eQVzz/h, for the isotope's tabulated quadrupole moment Q (Stone, IAEA, INDC(NDS)-0833, 2021)."], "caution": "Some of these results are doubtful; see the notes after them.", "values": {"sites": {"Mg": {"Vzz_1e21_V_per_m2": -0.76, "asymmetry": 0.0, "isotope": "25Mg", "quadrupole_coupling_size_MHz": 3.64, "highest_NQR_line_MHz": 1.09}, "Cu": {"Vzz_1e21_V_per_m2": -1.12, "asymmetry": 0.0, "Vzz_axis": "along c (along its bonds to Cu and Mg)", "isotope": "63Cu", "quadrupole_coupling_size_MHz": 5.96, "highest_NQR_line_MHz": 2.98}, "Ga": {"Vzz_1e21_V_per_m2": 13.0, "asymmetry": 0.0, "isotope": "69Ga", "quadrupole_coupling_size_MHz": 53.6, "highest_NQR_line_MHz": 26.8}}}, "structure": {"cell": {"a": 4.133, "c": 7.926}, "sites": [["Mg", "2c", "1/3", "2/3", 0.25], ["Cu", "4f", "1/3", "2/3", 0.5832], ["Ga", "2a", 0, 0, 0]], "relaxed_in": "r²SCAN", "starting_structure": "a guess, made by putting other elements into another crystal's structure, and relaxing or resizing it with learned potentials"}, "ground_state": {"method": "r²SCAN", "program": "dft", "energy_above_hull_meV_per_atom": 29, "magnetic_order": "none"}, "notes_on_the_results": {"notes": ["By Löwdin's projections, Cu's d orbitals hold 9.77 electrons, and dxy + dx²−y² − (dxz + dyz)/2 − dz² is −0.03, with z along the axis of Vzz. These counts move charge from anions to cations, so they compare only between sites with like neighbours, and to about 0.03 electron. A positive imbalance makes Vzz more positive, but uneven p orbitals, which aren't counted, often outweigh it.", "At Mg and Ga, a coarser mesh of k-points may change the gradient by up to a quarter, or by 0.04 × 10²¹ V/m² where it is small.", "The remaining notes are on the crystal's structure and ground state.", "Learned potentials relaxed some other structures of this formula and put them higher, and DFT didn't calculate them, so one may still be lower."]}, "run_times": {"this_property": ["r²SCAN single point with electric field gradients (8 atoms, 4,400 k-points): 11 s on 16 vCPUs (AMD EPYC).", "r²SCAN single point with electric field gradients (8 atoms, 2,048 k-points): 29 s on 4 vCPUs (AMD EPYC).", "r²SCAN single point (8 atoms, 1,008 k-points): 24 s on 4 vCPUs (AMD EPYC).", "Together these used 6.5 vCPU-minutes."]}}